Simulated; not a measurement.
{"formula": "PdAs2F8", "space_group": "C2/m", "property": "Bader charges", "method": {"name": "r²SCAN+rVV10, with Bader's analysis of the density", "program": "our DFT code", "known_error": "In our tests on over 100 crystals, our DFT code's and VASP's mean charges of an element differed by 0.01 e in the median, and by about 0.3 e at most, in perchlorates, where our DFT code's match a calculation with all the electrons."}, "notes": ["A Bader charge is not an oxidation state: in a salt it's usually smaller, and in an alloy it also counts how the atoms share the space.", "Our own script averages the atoms' charges, and gives any maximum of the density on a bond between two like atoms of a non-metal or metalloid to those atoms."], "caution": "The crystal's structure or ground state is in some doubt; see the notes after the results.", "values": {"mean_charges_e": {"Pd": 1.21, "As": 2.1, "F": -0.68}, "mean_basin_volumes_Å3": {"Pd": 17.5, "As": 13.9, "F": 14.4}}, "structure": {"cell": {"a": 11.231, "b": 6.665, "c": 5.179, "beta": 120.99}, "sites": [["Pd", "2a", 0, 0, 0], ["As", "4i", 0.3305, 0, 0.9339], ["F", "4i", 0.1642, 0, 0.6233], ["F", "4i", 0.4036, 0, 0.7044], ["F", "8j", 0.1516, 0.1974, 0.0901]], "relaxed_in": "r²SCAN+rVV10", "starting_structure": "a calculated one from the Alexandria database"}, "ground_state": {"method": "r²SCAN+rVV10", "program": "our DFT code", "energy_above_hull_meV_per_atom": 132, "magnetic_order": "none"}, "notes_on_the_results": {"notes": ["The basins leave out 3% of the cell, where the density is under 0.001 electrons per bohr³.", "The remaining notes are on the crystal's structure and ground state.", "The crystal's relaxation moved far from the starting structure.", "In our tests on compounds of Rh, Ir, Pd, Pt or Au with oxygen or a halogen, so narrow a gap in r²SCAN+rVV10 was typically 45 to 65% narrower than HSE06's, which may itself be too wide."]}, "run_times": {"this_property": ["Our DFT code, r²SCAN+rVV10 single point with Bader charges (11 atoms, 252 k-points): 8 s on 16 vCPUs (AMD EPYC)."]}}